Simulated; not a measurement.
{"formula": "HfFe2", "space_group": "P6_3/mmc", "property": "band gap", "method": {"name": "HSE06, without phonons or spin–orbit coupling", "program": "dft", "known_error": "In our tests HSE06 closed several narrow gaps, of up to 0.3 eV, and an optical one of 0.75 eV. A zero can also be false where the real crystal has a lower symmetry."}, "notes": ["The remaining notes are on the crystal's structure and ground state.", "r²SCAN puts the magnetic metals Cr, Fe and Co too low in energy beside many of their compounds, so one that has been made can seem unstable, most of all where that element is among its competing phases.", "r²SCAN can give a metal moments that are too large, or that the real one lacks, and can choose the wrong order."], "structure": {"cell": {"a": 4.983, "c": 8.105}, "sites": [["Hf", "4f", "1/3", "2/3", 0.0614], ["Fe", "2a", 0, 0, 0], ["Fe", "6h", 0.8323, 0.6646, 0.25]], "relaxed_in": "r²SCAN", "starting_structure": "a calculated one from the Materials Project"}, "values": {"band_gap_eV": 0.0}, "ground_state": {"method": "r²SCAN", "program": "dft", "energy_above_hull_meV_per_atom": 12, "band_gap_eV": 0.0, "band_gap_with_spin_orbit_eV": 0.0, "magnetic_order": "ferrimagnetic"}, "notes_on_the_results": {"notes": ["Neither spin has a gap at the Fermi level in HSE06.", "The remaining notes are on the crystal's structure and ground state.", "The crystal lies 12 meV per atom above another structure of this formula, one from the Materials Project in space group Fd-3m."]}, "run_times": {"this_property": ["HSE06 single point with band energies (12 atoms, 144 k-points, bands at 7 k-points, spin-polarised): 9.1 min on 16 vCPUs (AMD EPYC).", "HSE06 single point (12 atoms, 144 k-points, spin-polarised): 3.2 min on 16 vCPUs (AMD EPYC).", "Together these used 3.3 vCPU-hours."]}}